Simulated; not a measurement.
{"conductor": "Cu (fcc)", "boundary": "Σ3 (111)[1-10] symmetric tilt boundary (the coherent twin)", "disorientation_deg": 60.0, "guest": "Ta", "series": ["The resistance that guests add to the Σ3 (111)[1-10] symmetric tilt boundary of Cu (fcc)", "The resistance that Ta adds to conductors' grain boundaries"], "method": "Landauer transmission at zero bias between two semi-infinite perfect crystals, from plane-wave PAW DFT in our DFT code, in r²SCAN, PBEsol and LAK (the meta-GGA of Lebeda, Aschebrock and Kümmel), all on one structure. The junction's potential comes from a slab of 66 atoms, with about 15 Å or more of each crystal, k-points that span 38 Å or more, a Gaussian smearing of 0.1 eV and no search for lower electronic states. Each crystal's potential comes from a bulk run of its own. The plane waves fade out smoothly around 450 eV in r²SCAN, 360 eV in PBEsol and 570 eV in LAK. The conductance per area, G, is averaged over the electrons' energies at 300 K, with the atoms at rest, and is summed over 863 inequivalent k-points in r²SCAN, which the program refined. With G₁ and G₂ the perfect crystals' ballistic conductances, the specific resistance is 1/G − (1/G₁ + 1/G₂)/2, a formula that takes the arriving electrons' directions to be randomised. 1 fΩ m² is 10⁻¹⁵ Ω m². Those sizes and methods are of the cell with 6.02 guests per nm². The clean boundary has the same cutoffs, in its own repeat.", "structure_found_by": "The clean boundary is flat, ordered and at 0 K. 3,379 trials on interatomic potentials, ranked by the learned potential PET-MAD, proposed its forms. r²SCAN relaxed the best in a periodic bicrystal, whose boundaries are about 12 Å apart, and this is the lowest that ended soundly, or the simplest that ties with it. It was then set between two perfect crystals at r²SCAN's lattice, which were held at the offset of that bicrystal's grains, and r²SCAN relaxed the 19 Å between them again, in a slab with about 7 Å or more of each. At 1.51 guests per nm², a learned potential proposed the guest's sites, r²SCAN relaxed 2 of them, and the lowest sound one was taken. Each denser cell starts from that site in a smaller repeat, with no new search, so it needn't be the lowest form at its coverage, and whether it would form wasn't calculated. Every cell was relaxed as a bicrystal with guests at one of its two boundaries, whose grains could part and slide, and then between perfect crystals as the clean one was. The guests are an ordered array, and not a random one. The dilute guest had no moment over 0.1 μB, so no cell has spin.", "tests": "On 15 ordered grain boundaries in 11 conductors, 25 Å of each crystal in the slab changed the resistance by at most 0.5%. Relaxing a region about 10 Å thicker around each of those boundaries changed its resistance by at most 2%. As a second code, SIESTA with TBtrans repeated 200 of our smaller ordered boundaries in PBEsol, on the same structures and by the same formula. Of those, 95 had a guest, and 183 were drawn at random. It gave no result on 2 more. Our DFT code's whole resistance differed from SIESTA's by a median 1.3%, and by at most 20%. In seven null tests, in which the guest was the host's own atom in a shaken supercell, the resistance came within 1.5% of the clean boundary's, and our margin for a real change is twice that. Without the refined run, what the guests add in the main method moved by a median 0.2% of the clean boundary's resistance, and by at most 3%, in 51 cells of 19 cases. A null test at copper's coherent twin was then 3.6% off, so without that run the margin is 7% at a boundary that reflects under a tenth.", "lab_check": "We found no usable measurement of what a known amount of an impurity adds to a boundary's resistance. On elemental metals' clean boundaries this method missed its lab check, as in earlier studies, since real polycrystals resisted up to several times as much.", "the_dilute_site": {"about": "In r²SCAN, PBEsol and RPBE, on r²SCAN's structures, scaled to each method's lattice, at a fixed length and at 0 K. A negative energy favours the boundary over the guest's lowest site in the bulk. In 20 tests, twice the area moved such an energy by about 0.04 eV on average (3 to 6% of the mean size), and by 0.2 eV at most. The lab check above isn't of these energies.", "sort": "in place of Cu", "distance_from_the_boundary's_plane_A": 2.05, "segregation_energy_eV": {"r²SCAN": -0.01, "PBEsol": 0.0, "RPBE": -0.02}}, "by_coverage": [{"guests_per_nm2": 1.51, "guests'_spacing_along_their_rows_and_between_those_A": [8.8, 7.6], "doubts": ["Some of these results are doubtful; see the notes after them."], "results": {"r²SCAN": {"specific_resistance_fOhm_m2": 0.4, "conductance_per_fOhm_m2": 0.7712, "perfect_crystal's_ballistic_conductance_per_fOhm_m2": 1.12, "percent_of_channels_reflected": 30.9, "program's_estimate_of_the_k_sum's_error_in_the_conductance_percent": 0.8}, "PBEsol": {"specific_resistance_fOhm_m2": 0.401, "conductance_per_fOhm_m2": 0.7704, "perfect_crystal's_ballistic_conductance_per_fOhm_m2": 1.12, "percent_of_channels_reflected": 30.9, "program's_estimate_of_the_k_sum's_error_in_the_conductance_percent": 0.8}, "LAK": {"specific_resistance_fOhm_m2": 0.394, "conductance_per_fOhm_m2": 0.775, "perfect_crystal's_ballistic_conductance_per_fOhm_m2": 1.12, "percent_of_channels_reflected": 30.5, "program's_estimate_of_the_k_sum's_error_in_the_conductance_percent": 0.7}}, "clean_boundary's_specific_resistance_fOhm_m2": {"r²SCAN": 0.0251, "PBEsol": 0.0267, "LAK": 0.0257}, "added_resistance_fOhm_m2": {"r²SCAN": 0.375, "PBEsol": 0.375, "LAK": 0.368}, "added_as_percent_of_the_clean": {"r²SCAN": 1494, "PBEsol": 1406, "LAK": 1433}, "agreement": "All 3 methods with a value have it raise the resistance, by 1406% to 1494%.", "in_r²SCAN": {"guest's_neighbours_within_1.25_times_its_shortest_bonds_A": {"Cu": [2.58, 2.58, 2.58, 2.58, 2.58, 2.58, 2.59, 2.59, 2.59, 2.6, 2.6, 2.6]}, "widening_over_the_clean_boundary_A": 0.05, "grains'_slide_from_the_start_A": 0.0, "largest_change_in_a_distance_under_3.5_A_from_the_start_A": 0.01, "guest's_Bader_charge_e": 1.18}, "notes_on_the_results": {"doubts": ["In r²SCAN and PBEsol and LAK this cell or the clean one lacks the second, refined self-consistent run, so their difference is less sure."]}}, {"guests_per_nm2": 3.01, "guests'_spacing_along_their_rows_and_between_those_A": [5.1, 6.6], "doubts": ["Some of these results are doubtful; see the notes after them."], "results": {"r²SCAN": {"specific_resistance_fOhm_m2": 0.775, "conductance_per_fOhm_m2": 0.5984, "perfect_crystal's_ballistic_conductance_per_fOhm_m2": 1.12, "percent_of_channels_reflected": 46.4, "program's_estimate_of_the_k_sum's_error_in_the_conductance_percent": 0.7}, "PBEsol": {"specific_resistance_fOhm_m2": 0.769, "conductance_per_fOhm_m2": 0.6004, "perfect_crystal's_ballistic_conductance_per_fOhm_m2": 1.11, "percent_of_channels_reflected": 46.1, "program's_estimate_of_the_k_sum's_error_in_the_conductance_percent": 0.7}, "LAK": {"specific_resistance_fOhm_m2": 0.787, "conductance_per_fOhm_m2": 0.5944, "perfect_crystal's_ballistic_conductance_per_fOhm_m2": 1.12, "percent_of_channels_reflected": 46.7, "program's_estimate_of_the_k_sum's_error_in_the_conductance_percent": 0.7}}, "clean_boundary's_specific_resistance_fOhm_m2": {"r²SCAN": 0.0251, "PBEsol": 0.0267, "LAK": 0.0257}, "added_resistance_fOhm_m2": {"r²SCAN": 0.75, "PBEsol": 0.742, "LAK": 0.761}, "added_as_percent_of_the_clean": {"r²SCAN": 2987, "PBEsol": 2783, "LAK": 2964}, "agreement": "All 3 methods with a value have it raise the resistance, by 2783% to 2987%.", "in_r²SCAN": {"guest's_neighbours_within_1.25_times_its_shortest_bonds_A": {"Cu": [2.53, 2.53, 2.56, 2.56, 2.57, 2.57, 2.6, 2.61, 2.61, 2.61, 2.61, 2.61]}, "widening_over_the_clean_boundary_A": 0.14, "grains'_slide_from_the_start_A": 0.01, "largest_change_in_a_distance_under_3.5_A_from_the_start_A": 0.11, "guest's_Bader_charge_e": 1.14}, "notes_on_the_results": {"doubts": ["In r²SCAN and PBEsol and LAK this cell or the clean one lacks the second, refined self-consistent run, so their difference is less sure."]}}, {"guests_per_nm2": 6.02, "guests'_spacing_along_their_rows_and_between_those_A": [4.4, 3.8], "doubts": ["Some of these results are doubtful; see the notes after them."], "results": {"r²SCAN": {"specific_resistance_fOhm_m2": 1.11, "conductance_per_fOhm_m2": 0.4983, "perfect_crystal's_ballistic_conductance_per_fOhm_m2": 1.12, "percent_of_channels_reflected": 55.3, "program's_estimate_of_the_k_sum's_error_in_the_conductance_percent": 0.6}, "PBEsol": {"specific_resistance_fOhm_m2": 1.11, "conductance_per_fOhm_m2": 0.498, "perfect_crystal's_ballistic_conductance_per_fOhm_m2": 1.11, "percent_of_channels_reflected": 55.3, "program's_estimate_of_the_k_sum's_error_in_the_conductance_percent": 0.7}, "LAK": {"specific_resistance_fOhm_m2": 1.14, "conductance_per_fOhm_m2": 0.4904, "perfect_crystal's_ballistic_conductance_per_fOhm_m2": 1.12, "percent_of_channels_reflected": 56.1, "program's_estimate_of_the_k_sum's_error_in_the_conductance_percent": 0.7}}, "clean_boundary's_specific_resistance_fOhm_m2": {"r²SCAN": 0.0251, "PBEsol": 0.0267, "LAK": 0.0257}, "added_resistance_fOhm_m2": {"r²SCAN": 1.09, "PBEsol": 1.08, "LAK": 1.12}, "added_as_percent_of_the_clean": {"r²SCAN": 4321, "PBEsol": 4067, "LAK": 4353}, "agreement": "All 3 methods with a value have it raise the resistance, by 4067% to 4353%.", "in_r²SCAN": {"guest's_neighbours_within_1.25_times_its_shortest_bonds_A": {"Cu": [2.53, 2.53, 2.53, 2.53, 2.53, 2.53, 2.63, 2.63, 2.63, 2.64, 2.64, 2.64]}, "widening_over_the_clean_boundary_A": 0.24, "grains'_slide_from_the_start_A": 0.01, "largest_change_in_a_distance_under_3.5_A_from_the_start_A": 0.1, "guest's_Bader_charge_e": 1.17}, "notes_on_the_results": {"doubts": ["In r²SCAN and PBEsol and LAK this cell or the clean one lacks the second, refined self-consistent run, so their difference is less sure."]}}], "the_boundary": {"about": "In r²SCAN, for the clean boundary in the periodic bicrystal. A bond joins atoms within 3.05 Å. An atom is disturbed if its neighbours lie, as a root mean square, over a tenth of the shortest bond from their places in either grain. So small an energy is sensitive to the k-points. ", "lattice_constants_A": [3.576, 3.576, 3.576], "energy_J_m2": 0.024, "excess_volume_A3_per_A2": 0.0, "repeat's_area_A2": 5.5, "the_boundary's_plane_is": "a mirror", "disturbed_atoms_per_nm2": 18.1, "net_bonds_missing_per_nm2": 0.0, "shortest_distances_A": {"bicrystal": {"Cu–Cu": 2.53}, "bulk": {"Cu–Cu": 2.53}}}, "structure_at_6.02_guests_per_nm2": {"guest's_place_among_the_atoms_between_counted_from_0": 8, "repeat_in_the_plane_A": [[3.7926, 2.1896, 0.0], [-3.7926, 2.1896, 0.0]], "lower_crystal": {"fills_the_heights_below_A": 5.136, "vectors_A": [[1.2642, -2.1896, 0.0], [2.5284, 0.0, 0.0], [1.2642, -0.7299, 2.0644]], "atoms_A": [["Cu", -0.009, 2.196, 6.168]]}, "atoms_between_A": [["Cu", -0.012, 2.198, 6.166], ["Cu", 2.519, 2.193, 6.166], ["Cu", -2.535, 2.198, 6.166], ["Cu", 1.239, 1.475, 8.24], ["Cu", -1.274, 1.448, 8.24], ["Cu", 0.006, 3.665, 8.24], ["Cu", 1.255, 2.926, 10.42], ["Cu", -0.01, 0.736, 10.42], ["Ta", -1.274, 2.926, 10.42], ["Cu", 0.011, 2.184, 12.599], ["Cu", -2.559, 2.184, 12.599], ["Cu", 2.519, 2.22, 12.599], ["Cu", -1.274, 2.926, 14.644], ["Cu", 1.255, 2.926, 14.692], ["Cu", -0.009, 0.736, 14.692], ["Cu", -0.014, 3.653, 16.738], ["Cu", 1.259, 1.463, 16.738], ["Cu", -1.273, 1.471, 16.738], ["Cu", -0.005, 2.193, 18.801], ["Cu", -2.541, 2.193, 18.801], ["Cu", 2.519, 2.2, 18.801], ["Cu", -1.273, 2.926, 20.857], ["Cu", -0.009, 0.736, 20.865], ["Cu", 1.255, 2.926, 20.865]], "upper_crystal": {"fills_the_heights_above_A": 21.893, "vectors_A": [[-1.2642, 2.1896, 0.0], [-2.5284, 0.0, 0.0], [-1.2642, 0.7299, 2.0644]], "atoms_A": [["Cu", -0.009, 2.196, 18.797]]}}, "notes_on_the_results": {"doubts": ["In r²SCAN the guest hardly binds to this boundary, if at all, so it wouldn't gather there. Its site lies 2.0 Å from the plane."]}, "run_times": ["r²SCAN relaxation between two leads, in our DFT code, 2 runs (15 to 42 atoms): 8 to 74 s each on 16 vCPUs (AMD EPYC, Intel Xeon).", "r²SCAN relaxation of a bicrystal and its third vector, in our DFT code (144 atoms): 153 s on 32 vCPUs (Intel Xeon).", "r²SCAN relaxation of a bicrystal and its third vector, in our DFT code (144 atoms): 11 s on one H200.", "r²SCAN relaxation between two leads, in our DFT code (180 atoms): 508 s on 32 vCPUs (AMD EPYC 9755).", "r²SCAN transmission in our DFT code (276 atoms): 4,190 s on 32 vCPUs (AMD EPYC).", "PBEsol transmission in our DFT code (276 atoms): 2,636 s on 32 vCPUs (AMD EPYC).", "LAK transmission in our DFT code, in which at least one calculation stopped for want of memory: 1,714 s on 32 vCPUs (AMD EPYC 9755).", "LAK transmission in our DFT code, 2 runs (138 to 276 atoms): 95 to 255 s each on one H100.", "r²SCAN transmission in our DFT code, 2 runs (23 to 66 atoms): 49 to 953 s each on 16 vCPUs (AMD EPYC, Intel Xeon 6975P-C).", "PBEsol transmission in our DFT code, 2 runs (23 to 66 atoms): 35 to 1,048 s each on 16 vCPUs (Intel Xeon).", "LAK transmission in our DFT code, 2 runs (23 to 66 atoms): 79 to 1,162 s each on 16 vCPUs (Intel Xeon, Intel Xeon 6975P-C).", "r²SCAN relaxation of a bicrystal and its third vector, in our DFT code, 4 runs (36 to 72 atoms): 10 to 94 s each on 16 vCPUs (AMD EPYC).", "r²SCAN relaxation between two leads, in our DFT code (90 atoms): 14 s on one H100.", "r²SCAN transmission in our DFT code (138 atoms): 79 s on one H100.", "PBEsol transmission in our DFT code (138 atoms): 71 s on one H100."]}